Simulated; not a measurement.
{"formula": "Li3Cr2UTe6", "space_group": "C2/m", "property": "Bader charges", "method": {"name": "r²SCAN+rVV10, with Bader's analysis of the density", "program": "our DFT code", "known_error": "In our tests on over 100 crystals, our DFT code's and VASP's mean charges of an element differed by 0.01 e in the median, and by about 0.3 e at most, in perchlorates, where our DFT code's match a calculation with all the electrons."}, "notes": ["Sites are numbered by element in the order of the structure's list, and are given only where an element's atoms differ by 0.05 e or more.", "A Bader charge is not an oxidation state: in a salt it's usually smaller, and in an alloy it also counts how the atoms share the space.", "Our own script averages the atoms' charges, and gives any maximum of the density on a bond between two like atoms of a non-metal or metalloid to those atoms.", "Electrons between the atoms, as in an electride, count as an atom's unless the density has a maximum there.", "The values leave out spin–orbit coupling.", "The remaining notes are on the crystal's structure and ground state.", "A partly filled 5f shell has several states in r²SCAN, and a calculation can end in one that is up to 0.1 eV per atom above the lowest, with another gap and another ranking of the magnetic orders. In our tests, r²SCAN's volumes for metals with moments on uranium ran from 4% too small to 7% too large.", "DFT can miss strong correlation in the 5f bands of uranium, so the real states at the Fermi level may be quite different.", "r²SCAN+rVV10 can give a metal moments that are too large, or that the real one lacks, and can choose the wrong order."], "caution": "The crystal's structure or ground state is in some doubt; see the notes after the results.", "structure": {"cell": {"a": 7.124, "b": 12.322, "c": 7.298, "beta": 108.94}, "sites": [["Li", "2a", 0, 0, 0], ["Li", "4g", 0, 0.3414, 0], ["Cr", "4h", 0, 0.1673, 0.5], ["U", "2d", 0, 0.5, 0.5], ["Te", "4i", 0.2181, 0, 0.7406], ["Te", "8j", 0.2391, 0.1812, 0.26]], "relaxed_in": "r²SCAN+rVV10", "starting_structure": "a calculated one from the Alexandria database"}, "values": {"mean_charges_e": {"Li": 0.9, "Cr": 1.03, "U": 1.72, "Te": -1.08}, "charges_of_unlike_sites_e": {"Te1": -1.11, "Te2": -1.06}, "mean_basin_volumes_Å3": {"Li": 4.1, "Cr": 12.9, "U": 22.7, "Te": 40.3}}, "ground_state": {"method": "r²SCAN+rVV10", "program": "our DFT code", "energy_above_hull_meV_per_atom": 32, "magnetic_order": "ferromagnetic", "kind_of_order_is_decided_in_this_method": false}, "notes_on_the_results": {"notes": ["The remaining notes are on the crystal's structure and ground state.", "The ground state's moments on uranium are the spins alone, without the orbital moments that spin–orbit coupling brings. The real moments on uranium, and their order, may be quite different, and in many such metals they vanish.", "The magnetic order is undecided, since the lowest states are too close to rank with confidence.", "The ground state's bands, in r²SCAN+rVV10, touch or overlap only slightly, and that functional can close a real gap.", "Spin–orbit coupling takes the ground state's density of states at the Fermi level from 0.09 to 0.12 per eV per atom."]}, "run_times": {"this_property": ["Our DFT code, r²SCAN+rVV10 single point with Bader charges (12 atoms, 336 k-points, spin-polarised): 2.6 min on 16 vCPUs (Intel Xeon)."]}}